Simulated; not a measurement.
{"formula": "MgHf4Te8", "space_group": "R-3m", "property": "optical response and colour of a metal", "method": {"name": "r²SCAN+rVV10", "program": "dft", "known_error": "In our tests on 21 metals, its reflectance near 633 nm missed the measured one by 4 percentage points in the median, but by 19 to 28 in copper, TiN and AuAl₂, and in an earlier test by 38 in VN."}, "notes": ["The spectrum is that of independent particles, without local fields or spin–orbit coupling. The free electrons' damping isn't calculated, but taken as 0.1 eV. The transitions between bands are smeared by 0.1 eV, and their lifetimes, which would smooth peaks and dips, are left out.", "A reflectance is a flat surface's at normal incidence, and the colour is that of its mirror reflection in daylight. They and ε are means over polarisations. The film is free-standing and has that mean ε, and the sunlight is AM1.5G. The sphere is far smaller than the wavelength, and a value for a range is a mean over photon energy. The dip is the lowest clear local minimum from 390 to 750 nm, and its place is only rough.", "The lowest plasmon is taken as the first energy at which ε₁ rises through zero with an ε₂ under 2, or under 5 if that zero is sharp. The strongest peak of energy loss can lie far higher."], "structure": {"cell": {"a": 7.922, "c": 21.14}, "sites": [["Mg", "3a", 0, 0, 0], ["Hf", "3b", 0, 0, 0.5], ["Hf", "9d", 0.5, 0, 0.5], ["Te", "6c", 0, 0, 0.2496], ["Te", "18h", 0.1649, 0.8351, 0.5837]], "relaxed_in": "r²SCAN+rVV10", "starting_structure": "a guess, made by putting other elements into a structure that a learned potential had relaxed, and scaling its cell"}, "values": {"unscreened_plasma_energy_of_free_electrons_eV": 2.86, "least_unscreened_plasma_energy_over_polarisations_eV": 1.61, "polarisation_of_plasmon_and_onset": "across c", "lowest_plasmon_eV": 0.87, "interband_onset_eV": null, "width_of_clear_window_above_plasmon_eV": 0.0, "reflectance_percent": {"450 nm": 23, "550 nm": 31, "633 nm": 43, "650 nm": 45}, "permittivity_at_633_nm": {"ε1": 0.67, "ε2": 8.5}, "dip_in_reflectance": {"wavelength_nm": 460, "reflectance_percent": 23}, "interband_ε2": {"0.5 eV": 7.5, "0.75 eV": 2.3, "1 eV": 3.6, "1.25 eV": 8.6, "1.5 eV": 12, "2 eV": 7.8, "3 eV": 4.2, "5 eV": 11}, "colour_CIELAB": {"L*": 64, "a*": 9, "b*": 14, "C*": 17}, "sunlight_absorbed_by_an_opaque_piece_percent": 63, "daylight_through_a_10_nm_film_percent": 58, "width_of_hyperbolic_range_eV": 0.17, "absorption_of_a_small_sphere_in_water_um2_per_um3": {"400 to 700 nm": 16, "700 to 1350 nm": 4.6}, "mean_interband_ε2_from_800_to_2500_nm": 6.1}, "ground_state": {"method": "r²SCAN+rVV10", "program": "dft", "energy_above_hull_meV_per_atom": 36, "magnetic_order": "none"}, "notes_on_the_results": {"notes": ["The free electrons' plasma energy is 2.86 eV (3.3 across c and 1.6 along c). The plasmon is given for light polarised across c, where the crystal conducts best. With the transitions between bands, the lowest plasmon lies at 0.87 eV, where that polarisation's ε₁ rises through zero and ε₂, with the free electrons' part, is 4.2. With such a loss a zero counts only if its width is under a fifth of its energy, and this one's width is 0.13 eV, which depends on the assumed damping. By axis, the lowest plasmons are: 0.87 eV across c and none under 8 eV (a zero at 0.56 eV is too damped) along c.", "Up to 8 eV, the mean ε₂ of the transitions between bands has local peaks of 15 at 1.6 eV and 12 at 5.1 eV. For light polarised across c, the ε₂ of the transitions between bands is already over 1 at 0.3 eV, the lowest energy that is looked at, so no onset is given. It is over 1 at the plasmon, so no clear window, in which it would stay under 1, opens there.", "At 633 nm, by axis, ε is −3.2 + 10i across c and 8.4 + 5.1i along c. Depending on the polarisation, it reflects 50% across c and 28% along c, a contrast of 22 points.", "Between 0.5 and 5 eV, a small sphere of it in water absorbs with its most prominent peak at 2.20 eV, where its cross-section for each volume is 24 μm² per μm³ and ε is −0.87 + 6.1i for the polarisation that absorbs most. By 5 eV that cross-section has risen further, to 34. The sphere's plasmon needs ε₁ near −3.5 and a small ε₂.", "From 0.63 eV to 0.80 eV the crystal is hyperbolic: ε₁ is negative for one polarisation and positive for another, and in both larger in size than ε₂. The loss matters least at 0.68 eV, where ε is −14 + 7.3i across c and 3.5 + 1.6i along c. Its lower end is set by the positive ε₁, and just beyond it ε is 2.0 + 2.1i along c. Its upper end is set by the negative ε₁, and just beyond it ε is −4.1 + 4.6i across c."]}, "run_times": {"this_property": ["r²SCAN+rVV10 single point with independent-particle optics (13 atoms, 196 k-points, 247 bands, k·p interpolation between the k-points): 88 s on 16 vCPUs (Intel Xeon)."]}}